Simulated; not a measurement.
{"formula": "TaRh3Al2", "space_group": "P4/mmm", "property": "Bader charges", "method": {"name": "r²SCAN, with Bader's analysis of the density", "program": "our DFT code", "known_error": "In our tests on over 100 crystals, our DFT code's and VASP's mean charges of an element differed by 0.01 e in the median, and by about 0.3 e at most, in perchlorates, where our DFT code's match a calculation with all the electrons."}, "notes": ["Sites are numbered by element in the order of the structure's list, and are given only where an element's atoms differ by 0.05 e or more.", "A Bader charge is not an oxidation state: in a salt it's usually smaller, and in an alloy it also counts how the atoms share the space.", "Our own script averages the atoms' charges, and gives any maximum of the density on a bond between two like atoms of a non-metal or metalloid to those atoms.", "Electrons between the atoms, as in an electride, count as an atom's unless the density has a maximum there.", "The values leave out spin–orbit coupling."], "values": {"mean_charges_e": {"Ta": 1.16, "Rh": -1.78, "Al": 2.08}, "charges_of_unlike_sites_e": {"Rh1": -2.07, "Rh2": -1.63}, "mean_basin_volumes_Å3": {"Ta": 13.9, "Rh": 20.0, "Al": 4.9}}, "structure": {"cell": {"a": 2.902, "c": 9.961}, "sites": [["Ta", "1a", 0, 0, 0], ["Rh", "1d", 0.5, 0.5, 0.5], ["Rh", "2h", 0.5, 0.5, 0.1914], ["Al", "2g", 0, 0, 0.3439]], "relaxed_in": "r²SCAN", "starting_structure": "a calculated one from the Open Quantum Materials Database"}, "ground_state": {"method": "r²SCAN", "program": "our DFT code", "energy_above_hull_meV_per_atom": 0, "magnetic_order": "none"}, "run_times": {"this_property": ["Our DFT code, r²SCAN single point with Bader charges (6 atoms, 1,014 k-points): 15 s on 4 vCPUs (AMD EPYC)."]}}